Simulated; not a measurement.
{"formula": "RbNaCd2Cl6", "space_group": "C2/c", "property": "orbital make-up of the electronic states", "method": {"name": "r²SCAN+rVV10, with Löwdin's projections of the states", "program": "our DFT code", "known_error": "In our tests on 61 crystals, our DFT code and VASP agreed within 0.05 eV on a centre and 1 point on a share nine times in ten, but another choice of orbitals often changes a share by 10 to 60% of itself, and typically moves a centre by 0.1 eV, or by 0.3 for an early metal's d and 0.7 for a metal's p."}, "notes": ["Our DFT code projects the states on free atoms' orbitals, made orthogonal by Löwdin's method, and our own script averages over energy, so counts and shares are approximate.", "A shell's centre is the mean energy of the middle 80% of its filled states, over all its element's atoms, and its marks are the means around their 10% and 90% points. Its count includes its share of the bonds, so a formally empty shell has one too.", "In our tests against measurement (in arXiv:1505.05245 and arXiv:2007.11150), r²SCAN put the d states of Zn and Cd 1.6 to 3.2 eV too high.", "Energies are from the valence-band top, and states are counted down to −17 eV. A shell may have gaps between its marks, so its centre is a mean and needn't be a level. Weight in a distant band can pull a mark far out, and the centre too.", "The shares of the highest filled and the lowest empty state are means over any states that are degenerate with them. Those within 0.3 eV can differ, since a flatter band nearby can outweigh that state.", "These states are calculated without spin–orbit coupling, which would split Rb 4p.", "The remaining notes are on the crystal's structure and ground state.", "The gap of a halide in r²SCAN+rVV10 is typically 25 to 35% too narrow, by our tests."], "caution": "Some of these results are doubtful; see the notes after them.", "structure": {"cell": {"a": 12.993, "b": 13.282, "c": 7.123, "beta": 95.61}, "sites": [["Rb", "4e", 0, 0.0907, 0.25], ["Na", "4e", 0, 0.7226, 0.25], ["Cd", "8f", 0.1862, 0.4101, 0.2875], ["Cl", "8f", 0.1123, 0.2766, 0.0877], ["Cl", "8f", 0.1252, 0.1106, 0.6599], ["Cl", "8f", 0.1342, 0.4263, 0.6191]], "relaxed_in": "r²SCAN+rVV10", "starting_structure": "a calculated one from the Alexandria database"}, "values": {"filled_shells": {"Rb 4p": {"electrons_per_atom": 6.0, "centre_eV": -8.37, "lower_mark_eV": -8.5, "upper_mark_eV": -8.3}, "Cd 4d": {"electrons_per_atom": 10.0, "centre_eV": -6.68, "lower_mark_eV": -6.9, "upper_mark_eV": -6.1}, "Cl 3p": {"electrons_per_atom": 5.7, "centre_eV": -1.23, "lower_mark_eV": -2.9, "upper_mark_eV": -0.5}}, "shares_within_0.3_eV_of_the_valence_band_top_percent": {"Cl 3p": 98, "Cd 4d": 1, "the rest": 1}, "shares_within_0.3_eV_of_the_conduction_band_bottom_percent": {"Cl 3p": 14, "the rest": 86}, "shares_of_the_highest_filled_state_percent": {"Cl 3p": 98, "Cd 4d": 1}, "shares_of_the_lowest_empty_state_percent": {"Cl 3p": 11, "the rest": 89}}, "ground_state": {"method": "r²SCAN+rVV10", "program": "our DFT code", "energy_above_hull_meV_per_atom": 111, "magnetic_order": "none"}, "notes_on_the_results": {"notes": ["The highest energy at which Rb 4p holds most of the states is −8.28 eV, and the next band begins 1.30 eV above that.", "The rest of the states lies in shells that aren't named, such as most elements' outer s, or in no orbital, as between the atoms. At the conduction-band bottom it is so large that the named shells are a poor description. Most metals' empty p shells aren't projected on, so their neighbours' counts and shares take in part of that weight."]}, "run_times": {"this_property": ["Our DFT code, r²SCAN+rVV10 single point with density of states (20 atoms, 36 k-points, 288-point k-mesh for the density of states): 47 s on 16 vCPUs (Intel Xeon)."]}}